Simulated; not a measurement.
{"formula": "Mo", "space_group": "Im-3m", "property": "the elastic constants, and the bulk, shear and Young's moduli", "method": {"name": "small strains, starting from the crystal as relaxed in optB88-vdW", "program": "VASP 6.6.1", "run_in": "optB88-vdW", "as_run": ["VASP strained the relaxed crystal, in optB88-vdW."], "in_general": "The cell is strained slightly along each independent direction, its atoms are relaxed, and the elastic constants are read from the stresses, in the ground state's own method and magnetic order. The moduli are Hill's means for a dense polycrystal at 0 K. They say how a perfect crystal gives at first, and nothing of when it yields or breaks. Our DFT code, VASP or ABINIT gives the forces and stresses, and our own scripts fit the constants to them. Outside our DFT code they also relax the atoms, and they correct VASP's stress for its cutoff."}, "notes": ["VASP strained the relaxed crystal, in optB88-vdW."], "structure": {"cell": {"a": 3.161}, "sites": [["Mo", "2a", 0, 0, 0]], "relaxed_in": "optB88-vdW", "starting_structure": "a measured one from the Crystallography Open Database"}, "values": {"bulk_modulus_in_GPa": 263, "shear_modulus_in_GPa": 115, "Young's_modulus_in_GPa": 301}, "notes_on_the_results": {"notes": ["Elastic constants in GPa (atoms relaxed under strains of about 2%): C₁₁ = 461, C₁₂ = 164, C₄₄ = 97.2.", "A polycrystal, by Hill's mean: bulk modulus 263 GPa, shear modulus 115 GPa, Young's modulus 301 GPa, Poisson's ratio 0.31."]}, "run_times": {"this_calculation": ["The learned potential PET-OMat, finite-difference Hessian to precondition DFT's relaxation, 2 runs (1 atom): 1 s each on 4 vCPUs (Intel Xeon).", "VASP, optB88-vdW relaxation in a fixed cell for the elastic constants, 2 runs (1 atom, 30×30×30 k-mesh, 1 step): 75 to 79 s each on 16 vCPUs.", "Together these used 41 vCPU-minutes."]}}